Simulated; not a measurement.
{"formula": "Zr3Co2RuGa3", "space_group": "P-62m", "property": "Mössbauer parameters", "of": {"nucleus": "99Ru"}, "method": {"name": "r²SCAN", "program": "dft", "known_error": "In our tests its isomer shifts missed 11 measured ones by 0.06 mm/s on average, of a range of 1.9."}, "notes": ["The parameters are for atoms at rest. Velocities are for the γ ray of 89.4 keV. The coupling is eQVzz, for the excited level's tabulated quadrupole moment Q of +231 mb (Stone, IAEA, INDC(NDS)-0833, 2021).", "The hyperfine field rests on the calculated magnetic order, leaves out its orbital and dipolar parts, which can be as large, and isn't given as a value. In our tests on two oxides, with parallel spins, it was 0.9 and 2.9 times the measured one.", "The isomer shift is against Ru metal, from the density at the nucleus by a straight line that is fitted to the measured shifts of 11 sites. Four of those are complex ions, which we calculated in salts of our own choice. We haven't compared this nucleus's calculated couplings with measured ones.", "The gradients are those of the magnetic state, whose order, uneven filling of the orbitals or slight distortion can give a site a gradient or an asymmetry that the structure's symmetry forbids.", "The remaining notes are on the crystal's structure and ground state.", "r²SCAN puts the magnetic metals Cr, Fe and Co too low in energy beside many of their compounds, so one that has been made can seem unstable, most of all where that element is among its competing phases.", "r²SCAN can give a metal moments that are too large, or that the real one lacks, and can choose the wrong order."], "structure": {"cell": {"a": 7.126, "c": 3.263}, "sites": [["Zr", "3f", 0.3951, 0, 0], ["Co", "2d", "1/3", "2/3", 0.5], ["Ru", "1a", 0, 0, 0], ["Ga", "3g", 0.7193, 0, 0.5]], "relaxed_in": "r²SCAN", "starting_structure": "a calculated one from the Open Quantum Materials Database"}, "values": {"sites": {"Ru": {"isomer_shift_mm_per_s": -0.34, "quadrupole_coupling_mm_per_s": 1.13, "Vzz_1e21_V_per_m2": 14.6, "asymmetry": 0, "Vzz_axis": "along c", "contact_hyperfine_field_T": null}}}, "ground_state": {"method": "r²SCAN", "program": "dft", "energy_above_hull_meV_per_atom": 26, "magnetic_order": "antiferromagnetic"}, "notes_on_the_results": {"notes": ["At Ru the calculation gives a contact hyperfine field of zero.", "By Löwdin's projections, Ru's d orbitals hold 7.47 electrons, and dxy + dx²−y² − (dxz + dyz)/2 − dz² is +0.29, with z along the axis of Vzz. These counts move charge from anions to cations, so they compare only between sites with like neighbours, and to about 0.03 electron. A positive imbalance makes Vzz more positive, but uneven p orbitals, which aren't counted, often outweigh it."]}, "run_times": {"this_property": ["r²SCAN single point with electric field gradients, 2 runs (9 atoms, spin-polarised): 1.8 min (1,620 k-points) and 2.9 min (3,600 k-points) on 16 vCPUs (AMD EPYC).", "r²SCAN single point (9 atoms, 735 k-points, spin-polarised): 49 s on 16 vCPUs (AMD EPYC).", "Together these used 87 vCPU-minutes."]}}